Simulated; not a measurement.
{"formula": "Sr2Bi2Te5", "space_group": "P-3m1", "property": "band gap", "method": {"name": "HSE06, without phonons or spin–orbit coupling, but for the values that name the coupling", "program": "dft", "known_error": "In our tests on 56 compounds of Tl, Pb or Bi, HSE06 without spin–orbit coupling missed the measured gap by 0.5 eV on average, and was usually too wide."}, "notes": ["The change that spin–orbit coupling makes to the gap is from HSE06 made self-consistent with it.", "The gap with the coupling is the one to compare with measurement.", "In our tests on 16 gaps under 4 eV, HSE06 with the coupling was 0.2 eV narrower than measured on average, and it can be 1 eV narrower in an ionic crystal."], "caution": "Some of these results are doubtful; see the notes after them.", "values": {"band_gap_eV": 1.08, "gap_type": "direct", "valence_top_at": "Γ", "conduction_bottom_at": "Γ", "least_direct_gap_eV": 1.08, "band_gap_with_spin_orbit_eV": 0.1, "least_direct_gap_with_spin_orbit_eV": 0.1}, "structure": {"cell": {"a": 4.537, "c": 18.151}, "sites": [["Sr", "2d", "1/3", "2/3", 0.1095], ["Bi", "2c", 0, 0, 0.3306], ["Te", "1a", 0, 0, 0], ["Te", "2d", "1/3", "2/3", 0.4201], ["Te", "2d", "1/3", "2/3", 0.78]], "relaxed_in": "r²SCAN+rVV10", "starting_structure": "a calculated one, made by putting other elements into a structure from the Materials Project or the Crystallography Open Database and relaxing it with the learned potential PET-OMat"}, "ground_state": {"method": "r²SCAN+rVV10", "program": "dft", "energy_above_hull_meV_per_atom": 36, "band_gap_eV": 0.86, "band_gap_with_spin_orbit_eV": 0.0, "magnetic_order": "none"}, "notes_on_the_results": {"notes": ["In so narrow a gap the coupling may have inverted the bands, which this calculation doesn't check."]}, "run_times": {"this_property": ["HSE06 single point (9 atoms, 72 k-points): 19 s on 16 vCPUs (AMD EPYC).", "HSE06 single point with band energies (9 atoms, 36 k-points, bands at 1 k-point): 25 s on 16 vCPUs (AMD EPYC).", "HSE06+SOC single point (9 atoms, 36 k-points): 4.3 min on 16 vCPUs (AMD EPYC).", "HSE06+SOC single point with band energies, 3 runs (9 atoms, 36 k-points): from 3.9 min (bands at 3 k-points) to 7.2 min (bands at 7 k-points) on 32 vCPUs (AMD EPYC), summing to 16 min.", "Together these used 10 vCPU-hours."]}}